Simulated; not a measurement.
{"formula": "Tl2CuHgBr6", "space_group": "C2/m", "property": "altermagnetism and spin splitting", "method": {"name": "r²SCAN+U+rVV10 (U = 3 eV on Cu)", "program": "dft", "known_error": "Its classing of a given order agreed with a second analysis for all 137 antiferromagnets in our tests, so it is as sure as the calculated order and structure."}, "notes": ["In the calculated order, spins are opposed in half of the Cu–Cu pairs at 7.01 Å and in all at 7.21 Å. The real crystal's pattern can be another.", "The values leave out spin–orbit coupling.", "The remaining notes are on the crystal's structure and ground state.", "In our tests on five chlorides and bromides, the gap in r²SCAN with a U was up to 1.5 eV too narrow.", "r²SCAN+U+rVV10 can choose the wrong magnetic order, or give one to a crystal that really has none.", "Where Cu is beyond divalent, the gap and the moments can be false: r²SCAN with a U gave both to LaCuO₃, whose films are paramagnetic metals (Wang et al., arXiv:2504.07369, 2025)."], "structure": {"cell": {"a": 12.026, "b": 7.21, "c": 8.171, "beta": 120.27}, "sites": [["Tl", "4i", 0.2805, 0, 0.7929], ["Cu", "2a", 0, 0, 0], ["Hg", "2d", 0, 0.5, 0.5], ["Br", "4i", 0.2634, 0, 0.3609], ["Br", "8j", 0.0507, 0.2371, 0.8359]], "relaxed_in": "r²SCAN+U+rVV10 (U = 3 eV on Cu)", "starting_structure": "a calculated one from the Alexandria database"}, "values": {"is_altermagnet": false, "largest_spin_moment_within_a_sphere_μB": 0.44}, "ground_state": {"method": "r²SCAN+U+rVV10", "program": "dft", "energy_above_hull_meV_per_atom": 28, "magnetic_order": "antiferromagnetic"}, "notes_on_the_results": {"notes": ["It isn't an altermagnet, since a translation takes one spin's atoms to the other's, which makes the two spins' bands the same at every k-point. None of the orders that were searched is one."]}}